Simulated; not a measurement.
{"step": "CH2CHCHCCCH2* → CH2CCCHCHCH* + H*", "face": "IrAl(110)", "about": "Part of a network of reactions for the thermal atomic layer deposition of IrAl on itself. The slab was cut from the crystal at rev-vdW-DF2's lattice (a = 3.006 Å), and is 6.5 Å thick, with its lowest 50% of atoms held and Al and Ir outermost. In rev-vdW-DF2 it had the lowest surface energy, by only 1 to 3%, of 8 endings of 5 low-index faces that aren't polar, each in its smallest cell, at chemical potentials midway between those of the film's equilibria with its two neighbouring solids. In rev-vdW-DF2's tests of this slab with Cl, CO and an adatom, a finer k-mesh than the energies' moved an energy of adsorption by up to 0.04 eV (2.2%), a wider cell (where the site was the same) by 0.02 eV (1.0%), and more held layers by 0.08 eV (4.1%), where the percentages are of those energies' mean size.", "method": "Plane-wave PAW DFT in our DFT code. rev-vdW-DF2 made the structures and vibrations, from starts that learned potentials proposed, and r²SCAN+rVV10, optB88-vdW and RPBE are single points on those structures. optB88-vdW is close kin to rev-vdW-DF2, so their agreement shows little, and RPBE has no dispersion, so it binds large fragments too weakly. A star marks what is adsorbed. Each fragment is alone in its cell on a clean face, where a film that grows is crowded and rough. Energies are electronic, with no zero-point energy unless they say so. The slab is Al32Ir32, with its lowest 32 atoms held, in a cell of 1.02 nm² by 22.5 Å, with a dipole correction. Its k-mesh is 2×2 shifted for structures and 3×3 for energies, which are extrapolated from a Gaussian smearing of 0.2 eV. Each energy had a search for lower electronic states. rev-vdW-DF2's also tested for a magnet, and the other methods have spin only where it found one. Wavenumbers are with the slab held still, so by the reduced mass the stretch of a bond to one of its atoms is too low, by up to about half where that atom is much the lighter. Reactants and products are each at their lowest found, and apart, from runs that aren't among those timed here. Free molecules and solids were relaxed in rev-vdW-DF2 too, in cells and meshes of their own, and each method has one cutoff for them and the slab. Atoms count as bonded within 1.22 times the sum of their covalent radii plus 0.1 Å, and hollows of different stacking aren't told apart.", "search": "The learned potential PET-MAD began 18 scans and 40 guesses with the bonds half made, and refined the lowest, which it also tried at 24 other places. Another learned potential climbed from 32 copies of the lowest tops. DFT tried 1 of the lowest paths, and a lower one may exist. Moves between sites and conformers are taken to be faster than the step. One calculator jumped between all these structures, which is the likely cause of any warning on its trajectory's energy.", "known_errors": ["Against 15 barriers of small molecules on Ru, Rh, Ir and NiAl, derived from measurements (three are those of functionals that match molecular beams, one of them RPBE), the mean absolute error was 0.41 eV (46% of the mean size) in rev-vdW-DF2, 0.50 (55%) in r²SCAN+rVV10, 0.35 (39%) in optB88-vdW and 0.16 (18%) in RPBE. On average rev-vdW-DF2 put the 7 from the gas 0.56 eV (77%) too low, the 5 splittings on the surface 0.29 eV (31%) too low and the 3 recombinations 0.28 eV (22%) too high. In rev-vdW-DF2, 29 differences between them of over 0.2 eV (0.87 on average) were 58% off, and 86% had the right sign. So rev-vdW-DF2 missed our pass mark (0.2 eV and 25%, with differences under 50% off and 85% right in sign). RPBE met it. Trends between faces are barely tested. No measured case had a halogen, a precursor or a large ligand, or was on Mo or a silicide.", "A random 162 steps were searched again on PET-MAD alone, about three times as hard and from another seed. In rev-vdW-DF2 its top was over 0.1 eV lower (about 14% of a typical barrier) in 24, and that much higher in 11. Only 10 of the lower ones were converged saddles that lead to the products, and those were at most 0.5 eV lower.", "As a test of the program alone, VASP made r²SCAN+rVV10 single points on the same structures for 1099 steps of smaller fragments without spin. Its barriers differed from our DFT code's by a mean 0.004 eV (0.6% of their mean size), and by at most 0.03."], "outcome": "The top is a saddle that was converged on DFT's forces, with a negative curvature along its mode. DFT relaxations from its two sides gave the structures before and after it. Those could stop at 0.05 eV/Å, so either may be a shelf and no true minimum.", "top_above_the_reactants_eV": {"rev-vdW-DF2": 0.75, "r²SCAN+rVV10": 0.75, "optB88-vdW": 0.76, "RPBE": 0.72, "range": "0.04 eV, 5% of their mean size (0.01 eV without RPBE)"}, "top_above_the_free_molecule_eV": {"rev-vdW-DF2": -2.7, "r²SCAN+rVV10": -3.29, "optB88-vdW": -2.33, "RPBE": -1.12, "range": "2.17 eV, 92% of their mean size (0.96 eV without RPBE)", "signs": "agree"}, "reaction_energy_eV": {"rev-vdW-DF2": -0.02, "r²SCAN+rVV10": -0.02, "optB88-vdW": -0.05, "RPBE": -0.05, "range": "0.03 eV, of values near zero (0.03 eV without RPBE)", "signs": "too near zero to tell"}, "rates": {"about": "By transition-state theory, at kT/h over the highest in free energy of the top and the two sides, with no tunnelling, diffusion or count of equivalent paths. Where two fragments meet, a constant is per site, and is to be multiplied by both coverages. The adsorbate's atoms vibrate harmonically on a rigid slab, with imaginary modes and those under 50 cm⁻¹ raised to that, which understates the entropy of what is loosely bound.", "°C": [200, 300, 400], "forward": {"rev-vdW-DF2_zero_point_change_to_the_top_eV": -0.15, "rev-vdW-DF2_prefactor_over_the_top_at_300_°C_per_s": "1.1e+13", "log10_rate_constant_per_s": {"rev-vdW-DF2": [6.6, 7.8, 8.6], "r²SCAN+rVV10": [6.6, 7.8, 8.6], "optB88-vdW": [6.4, 7.6, 8.5], "RPBE": [6.9, 8.0, 8.8], "range": [0.5, 0.4, 0.3], "range_without_RPBE": [0.2, 0.2, 0.1]}}, "backward": {"rev-vdW-DF2_zero_point_change_to_the_top_eV": 0.0, "rev-vdW-DF2_prefactor_over_the_top_at_300_°C_per_s": "2.2e+12", "log10_rate_constant_per_s": {"rev-vdW-DF2": [4.1, 5.6, 6.6], "r²SCAN+rVV10": [4.2, 5.6, 6.6], "optB88-vdW": [3.6, 5.2, 6.2], "RPBE": [4.1, 5.6, 6.6], "range": [0.6, 0.4, 0.4], "range_without_RPBE": [0.6, 0.4, 0.4]}}, "from_the_gas": {"about": "Of an ideal gas that is trapped at every collision, and then either leaves or takes this step, on 15 sites a nm².", "collisions_per_site_and_s_at_10_Pa": [9100.0, 8300.0, 7700.0], "log10_chance_per_collision": {"rev-vdW-DF2": [0.0, 0.0, 0.0], "r²SCAN+rVV10": [0.0, 0.0, 0.0], "optB88-vdW": [0.0, 0.0, 0.0], "RPBE": [0.0, 0.0, 0.0], "range": [0.0, 0.0, 0.0], "range_without_RPBE": [0.0, 0.0, 0.0]}}}, "in_rev-vdW-DF2": {"apart": {"CH2CHCHCCCH2*": "C to 1 Ir (×4); C to 2 Al and 1 Ir (×2)", "CH2CCCHCHCH*": "C to 1 Ir (×3); C to 2 Al and 1 Ir (×2)", "H*": "H to 1 Ir"}, "along_the_path": {"before": {"eV_against_the_top_on_the_structures_mesh": -0.73, "parting_C10–H12_Å": 1.1, "bonded": "C to 1 Ir (×4); C to 2 Al and 1 Ir (×2)"}, "top": {"eV_against_the_top_on_the_structures_mesh": 0.0, "parting_C10–H12_Å": 1.48, "bonded": "C to 1 Ir (×3); C to 2 Al and 1 Ir (×2); H to 1 Ir"}, "after": {"eV_against_the_top_on_the_structures_mesh": -0.29, "parting_C10–H12_Å": 2.27, "bonded": "C to 1 Ir (×2); C to 2 Al and 1 Ir (×2); C to 1 Al and 1 Ir; H to 1 Ir"}}, "at_the_top": {"bonds_to_the_slab_Å": {"C1–Ir(s)": [2.21], "C4–Ir(s)": [2.09], "C4–Al(s)": [2.32, 2.38], "C5–Ir(s)": [2.06], "C5–Al(s)": [2.31, 2.41], "C6–Ir(s)": [2.23], "C10–Ir(s)": [2.14], "H12–Ir(s)": [1.67]}, "own_bonds_Å": {"C1–C4": 1.43, "C4–C5": 1.36, "C5–C6": 1.44, "C6–C8": 1.47, "C8–C10": 1.36}, "bader_charge_e": -1.05, "bader_charges_e": {"C1": -0.06, "C4": -0.47, "C5": -0.45, "C6": -0.05, "C8": -0.02, "C10": -0.22}, "work_function_eV": {"clean": 5.22, "with_it": 4.25}, "d_band_centre_of_the_bonded_atoms_when_clean_eV": -1.69, "largest_move_of_a_slab_atom_Å": 0.24, "wavenumbers_cm-1": "672i 124 151 197 248 281 325 352 398 404 422 532 556 642 707 721 741 813 891 907 928 969 991 1137 1164 1270 1307 1389 1488 1636 1854 3012 3018 3031 3058 3094", "structure_Å": "C1 0.00 0.00 2.09; H2 0.80 0.58 2.55; H3 -0.26 -0.93 2.60; C4 -1.03 0.70 1.39; C5 -2.11 1.52 1.36; C6 -3.11 2.28 2.06; H7 -3.86 1.69 2.60; C8 -2.87 3.63 2.60; H9 -3.27 3.81 3.61; C10 -2.24 4.66 1.97; H11 -2.08 5.58 2.56; H12 -0.94 4.26 1.40; Ir(s) 0.13 -0.17 -0.11; Al(s) -2.55 -0.34 -0.12; Al(s) -0.60 2.33 -0.20; Ir(s) -3.31 2.23 -0.16; Ir(s) -1.61 4.68 -0.07"}}, "notes": ["No barrier was sought between the gas and its adsorbed state."], "run_times": ["a search for a fragment's poses with the learned potential PET-MAD (76 atoms): 167 s on 16 vCPUs (AMD EPYC).", "a search for a step's saddles with the learned potential PET-MAD (76 atoms): 382 s on 16 vCPUs (AMD EPYC).", "rev-vdW-DF2 search for a saddle and its ends in our DFT code, with the learned potential PET-MAD choosing the steps (76 atoms): 235 s on 16 vCPUs (AMD EPYC).", "rev-vdW-DF2 relaxation of a slab in our DFT code (64 atoms): 18 s on 16 vCPUs (AMD EPYC).", "rev-vdW-DF2 single point on a slab in our DFT code, with a search for lower electronic states, 3 runs (64 to 76 atoms): 18 to 278 s each on 16 vCPUs (AMD EPYC, Intel Xeon).", "r²SCAN+rVV10 single point on a slab in our DFT code, with a search for lower electronic states, 2 runs (64 to 76 atoms): 67 to 88 s each on 16 vCPUs (AMD EPYC).", "optB88-vdW single point on a slab in our DFT code, with a search for lower electronic states, 2 runs (64 to 76 atoms): 24 to 96 s each on 16 vCPUs (AMD EPYC, Intel Xeon).", "RPBE single point on a slab in our DFT code, with a search for lower electronic states, 2 runs (64 to 76 atoms): 18 to 55 s each on 16 vCPUs (AMD EPYC, Intel Xeon).", "searches for saddles and their ends with a learned potential, and not DFT (76 atoms): 15 s on one shared H100.", "rev-vdW-DF2 force constants of an adsorbate by finite differences in our DFT code, 2 runs (76 atoms): 716 to 964 s each on 16 vCPUs (Intel Xeon)."]}